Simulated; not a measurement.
{"formula": "La4RhPt", "space_group": "P2_1/m", "property": "relaxed structure and formation energy", "method": {"name": "r²SCAN", "program": "dft", "known_error": "On alloys and other crystals with few anions or none in our tests, it missed measured formation enthalpies by 0.05 eV per atom and volumes by 1.5% on average. Its competing phases and elements may have used any of our builds. Put on one zero, their energies agreed within 0.13 meV per atom in nine of ten, but about one magnetic run in fifty ended in another state."}, "notes": ["A learned potential took the relaxation's first steps, and DFT finished it. No distortion of lower symmetry was looked for, except any that an order of spins or orbitals brings, so the crystal may be unstable against one.", "The values with spin–orbit coupling rest on a further run, with no atom moved. All the others leave it out.", "The hull is built from a list of measured and predicted phases of these elements, in the same method. Most of those were relaxed by a learned potential and then loosely by DFT, which in a few left the potential's cell as it was.", "In our tests the cohesive energies of 22 transition metals missed by 0.4 eV per atom on average, and a compound carries its elements' errors in proportion.", "The states at the Fermi level are averaged over about 0.1 eV.", "A label such as La1 counts that element's sites, in the structure's order.", "The formation energy is relative to double hcp La, fcc Rh and fcc Pt.", "Our list of phases has no other structure of this formula, so none was compared."], "values": {"formation_energy_eV_per_atom": -0.729, "energy_above_hull_meV_per_atom": 38, "cohesive_energy_eV_per_atom": 5.2, "band_gap_eV": 0.0, "states_at_fermi_level_per_eV_per_atom": 1.0, "unenhanced_sommerfeld_coefficient_mJ_per_K2_per_mol_of_atoms": 2.36, "density_g_per_cm3": 7.94, "volume_Å3_per_atom": 29.75, "magnetic_order": "none", "formation_energy_with_spin_orbit_eV_per_atom": -0.72, "band_gap_with_spin_orbit_eV": 0.0, "states_at_fermi_level_with_spin_orbit_per_eV_per_atom": 0.98, "dimensions_of_bonding": 3, "is_polar": false, "nearest_neighbours_Å": {"La–Rh": 2.72, "La–Pt": 2.91}, "neighbours": {"La1": "1 Rh at 2.72 Å, 1 Pt at 2.91 Å (Rh–La–Pt 91°) and 7 La at 3.85 to 3.95 Å [2 more Rh at 3.74 Å]", "La2": "1 Rh at 2.73 Å, 1 Pt at 2.92 Å (Rh–La–Pt 89°) and 7 La at 3.86 to 3.93 Å [2 more Pt at 3.79 Å]", "La3": "2 Pt at 3.04 and 3.06 Å, 2 Rh at 3.08 and 3.12 Å and 10 La at 3.53 to 4.05 Å", "Rh": "6 La (2 at 2.72 to 2.73 and 4 at 3.08 to 3.12 Å, the nearest two 91° apart) [trigonal prism]", "Pt": "6 La at 2.91 to 3.06 Å [trigonal prism]"}, "shortest_distances_of_other_pairs_Å": {"Rh–Pt": 3.98}, "lowest_mixture_of_other_formulas": [{"formula": "La7Pt3", "space_group": "P6_3mc", "share_of_atoms": 0.556, "formation_energy_eV_per_atom": -0.844, "structure_is_from": "the Materials Project"}, {"formula": "La5Rh3", "space_group": "P-1", "share_of_atoms": 0.444, "formation_energy_eV_per_atom": -0.67, "structure_is_from": "Alexandria"}], "energy_above_that_mixture_meV_per_atom": 38}, "structure": {"cell": {"a": 6.614, "b": 7.094, "c": 7.98, "beta": 107.55}, "sites": [["La", "2e", 0.0558, 0.25, 0.395], ["La", "2e", 0.0607, 0.25, 0.8846], ["La", "4f", 0.4946, 0.0015, 0.2524], ["Rh", "2e", 0.7565, 0.25, 0.5657], ["Pt", "2e", 0.7283, 0.25, 0.0568]], "relaxed_in": "r²SCAN", "before_relaxation": {"source": "a calculated one from the Alexandria database", "space_group": "P2_1/m", "cell": {"a": 6.586, "b": 7.092, "c": 8.031, "beta": 107.7}, "sites": [["La", "2e", 0.0586, 0.25, 0.3946], ["La", "2e", 0.0618, 0.25, 0.8862], ["La", "4f", 0.497, 0.0011, 0.2532], ["Rh", "2e", 0.7443, 0.25, 0.5623], ["Pt", "2e", 0.726, 0.25, 0.056]]}}, "notes_on_the_results": {"notes": ["No lower state came from starting with parallel or opposed spins."]}, "run_times": {"relaxation_and_ground_state": ["The learned potential PET-MAD, first guess at the structure, which DFT may not use (12 atoms): 15 s on 4 vCPUs (Intel Xeon).", "r²SCAN single point, 2 runs (12 atoms): 24 s (96 k-points, light settings) and 37 s (24 k-points, spin-polarised) on 4 vCPUs (AMD EPYC).", "r²SCAN single point, 20 runs (12 atoms): from 10 s to 2.2 min (both of those: 96 k-points, spin-polarised, light settings) on 16 vCPUs (AMD EPYC), summing to 15 min.", "r²SCAN relaxation (12 atoms, 120 k-points, 7 steps): 27 s on 16 vCPUs (AMD EPYC).", "r²SCAN single point with band energies (12 atoms, 120 k-points, bands at 176 k-points): 24 s on 16 vCPUs (AMD EPYC).", "r²SCAN single point with density of states (12 atoms, 60 k-points, 480-point k-mesh for the density of states): 21 s on 16 vCPUs (AMD EPYC).", "r²SCAN+SOC single point with density of states (12 atoms, 60 k-points, 480-point k-mesh for the density of states): 1.7 min on 16 vCPUs (AMD EPYC).", "Together these used 4.9 vCPU-hours."]}}